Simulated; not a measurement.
{"formula": "Sr2Ta2O7", "space_group": "Cmc2_1", "property": "a calculation that gave no result", "of": {"calculation": "the vibrations' shifts with pressure"}, "method": {"name": "the vibrations' shifts with pressure, for the crystal as relaxed in r²SCAN", "program": "dft"}, "notes": ["The remaining notes are on the crystal's structure and ground state.", "In a wide-gap oxide of Ti, V, Nb, Ta, Mo or W, the gap in r²SCAN is typically 0 to 15% below the measured edge of absorption, by our tests."], "structure": {"cell": {"a": 3.959, "b": 27.291, "c": 5.7}, "sites": [["Sr", "4a", 0, 0.0533, 0], ["Sr", "4a", 0, 0.2133, 0.4838], ["Ta", "4a", 0, 0.3402, 0.4919], ["Ta", "4a", 0, 0.4449, 0.9975], ["O", "4a", 0, 0.0471, 0.501], ["O", "4a", 0, 0.1494, 0.998], ["O", "4a", 0, 0.292, 0.7234], ["O", "4a", 0, 0.2954, 0.2471], ["O", "4a", 0, 0.3985, 0.7513], ["O", "4a", 0, 0.403, 0.2668], ["O", "4a", 0, 0.4979, 0.7413]], "relaxed_in": "r²SCAN", "starting_structure": "a calculated one from the Materials Project"}, "ground_state": {"method": "r²SCAN", "program": "dft", "energy_above_hull_meV_per_atom": 0, "magnetic_order": "none"}, "notes_on_the_results": {"notes": ["No shifts with pressure are given, since the structure rearranges, with atoms moving by up to 0.15 Å."]}, "run_times": {"this_calculation": ["r²SCAN relaxation in a fixed cell, 8 runs (22 atoms, 160 k-points): from 19 s (1 step) to 76 s (12 steps) on 16 vCPUs (AMD EPYC), summing to 6.2 min."]}}